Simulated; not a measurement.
{"what": "Modifying a surface, as before an etch: added I, on bare Al(100)", "coverage": "1 I atom in the cell, which is 0.8 per nm², or 1/16 for each (1×1) cell of the unreconstructed face", "series": "The coverage changes, through 1, 4, 8, 12 and 16 in the cell.", "method": "Plane-wave PAW DFT in our DFT code, with a smooth cutoff centred on 570 eV, a Γ-centred 3×3 mesh, a dipole correction, and Gaussian smearing of 0.2 eV, extrapolated to zero. Slabs and gases were relaxed in r²SCAN+rVV10. RPBE and rev-vdW-DF2 are single points on the r²SCAN+rVV10 structures and lattice, and of those only rev-vdW-DF2 has dispersion. The cell keeps the untreated lattice, so a modified layer can be strained. Energies have no zero-point, thermal or spin–orbit terms, and none is a barrier. Each slab's energy had a search for lower electronic states, spin-polarised ones included. Each gas is the lowest of a few shapes, in each functional's own lowest spin, which needn't be the measured ground state.", "starting_surface": "Al₈₀, over 127.3 Å². The slab was cut from the bulk crystal, with 5 atomic layers. The lowest 2 are held at the bulk's places.", "search": "Basin hopping with short anneals, on the learned potentials PET-MAD-XS and PET-MAD-S (1.6), which have no spin, tried 6,566 structures, with the added atoms on the surface, in its bonds and beneath it. The lowest structures with other added elements were also tried here, first on a learned potential. The surface's own atoms could move, but none was added or lost. A structure didn't count if a molecule had come off, if two like added atoms had bonded, if one lay among the held atoms, or if it stood over 6 Å above the starting top. DFT calculated 4 of them and relaxed 2, with PET-MAD-S choosing the optimiser's steps. DFT ranked them without spin, apart from the few that had a search for lower states. The lowest in this cell needn't be the real surface's form, nor one that it can reach.", "known_errors": "This kind's check against measurements passed for structures, and missed for energies and levels. In r²SCAN+rVV10, 25 bond lengths of adatoms on metals, Si and Ge were off by a mean 1.3% (0.03 Å), and the commonest site was right in all 30 layers, though for I on Ni(100) the lowest structure was a rebuilt one, and not the measured overlayer. It overbound H, O, Cl and I on metals by a mean 12% of the bond to the free atom (0.41 eV in 14 cases, against a mark of 8%), and by 28% in the four with a halogen. On those 14, rev-vdW-DF2 erred by 12% and RPBE by 5%. They take the lowest calculated coverage, which can be below the measured one. In r²SCAN+rVV10, eight changes of a work function, ionisation energy or electron affinity were off by a mean 38% (0.51 eV, against a mark of 25%), and 11 of 12 measured signs were right. The largest error was 87% (2.6 eV), for O on diamond, where the search found a rebuilt layer that the real surface needn't have. Against nine measured enthalpies of reactions among main-group gases, the bare electronic energies were off by a mean 2% (0.16 eV) in r²SCAN+rVV10, 8% in RPBE, 5% in rev-vdW-DF2 and 2% in HSE06. Against four of tungsten's fluorides, which also lack spin–orbit coupling, r²SCAN+rVV10 overbound by a mean 7% (0.9 eV). Removal energies haven't been checked against measurements, and aren't etch rates. They can jump by several eV between coverages, with how well the hole heals. Of about 1,600 whose remaining atoms another calculation also reached, a fifth were over 10% lower with the rest in its lowest known form. RPBE's removal energies can be far below the others'. In one test each on Si, TiN and HfO₂, relaxing the slabs in RPBE at its own volume raised them by 1, 5 and 19% (up to 0.65 eV), which closed under a fifth of that difference. A second search, twice as hard and from another seed, ended over 0.05 eV a cell above or below the first in 3 of 78 plain overlayers, and in 33 of 76 rebuilt layers. Those 33 differed by a median 3% of the mean reaction energy (0.04 eV), and four by over 10%. On the same structures and one k-point, VASP differed from our DFT code by a mean 0.7% in both 173 reaction energies (0.01 eV) and 100 removal energies (0.03 eV).", "lowest_structure_in_r²SCAN+rVV10": "The added atoms lie on the surface, and break none of its back bonds.", "reaction_energies_eV (negative is downhill)": [{"reaction": "1/2 I₂(g) → I(surface)", "mean_from_the_starting_surface": {"r²SCAN+rVV10": -1.43, "RPBE": -0.99, "rev-vdW-DF2": -1.35}, "methods_on_its_sign": "they agree"}, {"reaction": "I(g) → I(surface)", "mean_from_the_starting_surface": {"r²SCAN+rVV10": -2.47, "RPBE": -1.99, "rev-vdW-DF2": -2.46}, "methods_on_its_sign": "they agree"}, {"reaction": "HI(g) → I(surface) + 1/2 H₂(g)", "mean_from_the_starting_surface": {"r²SCAN+rVV10": -1.38, "RPBE": -0.95, "rev-vdW-DF2": -1.34}, "methods_on_its_sign": "they agree"}], "taking_off_an_atom": {"about": "The energy to take one atom of the surface into the gas, alone or with ligands from within 5 Å. PET-MAD-S ranked up to 12 unlike atoms that have enough within that reach, mostly with only their own and the nearest others, and DFT relaxed what the easiest of those left behind. That had no further search, so each value is an upper bound on its reaction's energy in this cell. A lone atom was taken from a modified site. Bonds and moves are net changes, since a like atom can drop into the hole. Only these products were tried.", "from_this_surface": [{"leaves_as": "Al(g)", "its_unpaired_electrons_in_r²SCAN+rVV10": 1, "energy_eV": {"r²SCAN+rVV10": 3.89, "RPBE": 3.27, "rev-vdW-DF2": 3.36}, "methods_on_the_sign": "they agree", "bonds_cut": {"Al–Al": 7, "Al–I": 1}, "net_bonds_gained_by_the_rest": {"Al–I": 1}, "atoms_tried": 1, "largest_move_of_the_rest_Å": 1.21}, {"leaves_as": "AlI(g)", "its_unpaired_electrons_in_r²SCAN+rVV10": 0, "energy_eV": {"r²SCAN+rVV10": 2.66, "RPBE": 1.73, "rev-vdW-DF2": 2.17}, "methods_on_the_sign": "they agree", "bonds_cut": {"Al–Al": 7, "Al–I": 1}, "its_ligands": "It had 1 of its 1 ligand already.", "atoms_tried": 2, "largest_move_of_the_rest_Å": 0.09}], "from_the_starting_surface": [{"leaves_as": "Al(g)", "its_unpaired_electrons_in_r²SCAN+rVV10": 1, "energy_eV": {"r²SCAN+rVV10": 4.15, "RPBE": 3.53, "rev-vdW-DF2": 3.69}, "methods_on_the_sign": "they agree", "bonds_cut": {"Al–Al": 8}, "atoms_tried": 1, "largest_move_of_the_rest_Å": 0.09}]}, "the_modified_layer": {"about": "All in r²SCAN+rVV10, as means over each group. For the surface's own atoms, two numbers are the values before and after the modification. Bonds are judged by distance. A back bond joins two of the starting surface's atoms, other than H and terminal groups, and counts as broken once it's 25% longer or another atom has gone into it. ICOHP (more negative for a stronger covalent bond, and not a bond energy) and the bond order ICOBI come from our DFT code's own, still provisional projection, and compare only between bonds of the same elements. Bader's charges are left out where their basins are in doubt. Löwdin's depend on the projection, and show only trends.", "added_atoms": [{"atoms": "1 I, bonded to 2 Al", "height_over_those_Å": 2.36, "Bader_charge_e": -0.73, "Löwdin_charge_e": 0.0, "I–Al": {"length_Å": 2.804, "ICOHP_eV": -2.93, "ICOBI": 0.5}}], "lowest_and_highest_added_atom_over_the_starting_top_Å": [2.39, 2.39], "mean_distance_to_the_nearest_like_added_atom_Å": {"I": 11.28}, "the_surface's_atoms": [{"atoms": "2 Al, bonded to 1 I of the added atoms", "rise_Å": 0.03, "Bader_charge_e": [0.0, 0.29], "change_of_Löwdin_charge_e": 0.05, "back_bonds_an_atom": {"before": 8.0, "kept": 8.0}, "kept_back_bonds": {"to": "Al", "length_Å": [2.839, 2.869], "ICOHP_eV": [-2.06, -1.87], "ICOBI": [0.32, 0.278]}}], "broken_back_bonds_in_the_cell": 0}, "levels_eV": {"work_function_before_and_after": {"r²SCAN+rVV10": [4.42, 4.45], "RPBE": [4.24, 4.28], "rev-vdW-DF2": [4.44, 4.5]}, "its_change": {"r²SCAN+rVV10": 0.03, "RPBE": 0.04, "rev-vdW-DF2": 0.06}}, "other_structures": {"others_that_r²SCAN+rVV10_relaxed_to_within_0.01_to_0.2_eV_a_cell": 1, "some_with_other_sites_or_bonds (which needn't be the next lowest)": [{"r²SCAN+rVV10_energy_above_this_one_eV_a_cell": 0.13, "added_atoms": "1 I bonded to 1 Al. Broken bonds of the surface's own: 7. New ones: 3."}]}, "structure": {"about": "Relaxed in r²SCAN+rVV10, in Cartesian Å, and without its 48 deepest atoms.", "cell": [[11.281, 0.0, 0.0], [0.0, 11.281, 0.0], [0.0, 0.0, 27.0]], "added": ["I 0.00 7.05 12.45"], "others": ["Al 9.77 7.05 10.09", "Al 1.51 7.05 10.09", "Al 7.04 7.05 10.06", "Al 4.25 7.05 10.06", "Al 7.05 1.41 10.05", "Al 4.23 1.41 10.05", "Al 7.05 9.88 10.05", "Al 4.23 9.88 10.05", "Al 4.23 4.23 10.05", "Al 7.05 4.23 10.05", "Al 9.87 1.41 10.04", "Al 1.41 1.41 10.04", "Al 9.85 9.92 10.03", "Al 9.85 4.18 10.03", "Al 1.43 9.92 10.03", "Al 1.43 4.18 10.03", "Al 11.28 8.45 8.09", "Al 11.28 5.65 8.09", "Al 5.64 5.64 8.01", "Al 5.64 8.46 8.01", "Al 5.64 0.01 8.00", "Al 5.64 2.81 8.00", "Al 8.44 8.47 7.99", "Al 2.84 8.47 7.99", "Al 2.84 5.63 7.99", "Al 8.44 5.63 7.99", "Al 8.46 0.00 7.99", "Al 8.46 2.82 7.99", "Al 2.82 0.00 7.99", "Al 2.82 2.82 7.99", "Al 11.28 0.00 7.99", "Al 11.28 2.82 7.99"]}, "run_times": ["r²SCAN+rVV10 relaxation of the starting surface in our DFT code, with other functionals' single points (80 atoms): 483 s on 16 vCPUs (AMD EPYC).", "r²SCAN+rVV10 relaxations of a gas in our DFT code, with other functionals' single points, 6 runs (1 to 2 atoms): 29 to 1,029 s each on 8 vCPUs (AMD EPYC, Intel Xeon).", "relaxations with the treatment undone, on the learned potential PET-MAD-S (1.6): 20 s on 32 vCPUs (AMD EPYC 9755).", "r²SCAN+rVV10 relaxations of the surfaces that products leave behind, in our DFT code, with other functionals' single points, 2 runs (79 to 80 atoms): 446 to 608 s each on 32 vCPUs (AMD EPYC, Intel Xeon).", "basin hopping on the learned potentials PET-MAD-XS and PET-MAD-S (1.6), 2 runs (81 atoms): 624 to 857 s each on 16 vCPUs (AMD EPYC, Intel Xeon).", "r²SCAN+rVV10 relaxations of a coverage's candidates in our DFT code, with other functionals' single points (81 atoms): 626 s on 32 vCPUs (AMD EPYC).", "relaxations with a learned potential, and not DFT (81 atoms): 1 s on one shared H100."]}